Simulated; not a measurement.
{"formula": "VCl3", "space_group": "P-1", "property": "infrared spectrum", "method": {"name": "r²SCAN+U+rVV10 (U = 1 eV on V), from the harmonic vibrations at Γ and the Born charges, with those charges from Berry phases, and with the electronic permittivity in HSE06", "program": "dft", "known_error": "In our tests of r²SCAN on 200 measured infrared and Raman lines of 41 crystals, half of the frequencies were within 1.6% and nine in ten within 7%, soft ones worst, but no intensity was compared with a measurement; none of those tests was on a magnet."}, "notes": ["In our tests HSE06's electronic permittivity was 5% below the measured one in MnO, and 7 to 25% below PBEsol+U's in four oxides.", "By symmetry, the optical modes are 12Ag, seen in Raman spectra alone; and 9Au, seen in infrared spectra alone.", "Only a few kinds of bond are examined in naming a mode's motion, so it may also stretch others.", "The lines are at their harmonic, transverse frequencies. Stability away from Γ wasn't calculated. Intensities are areas, averaged over directions and for a mole of the formula as it's written. A relative one has the largest as 100, and is null where symmetry forbids the line. Only the main shares of the kinetic energy are given.", "The remaining notes are on the crystal's structure and ground state.", "In our tests on five chlorides and bromides, the gap in r²SCAN with a U was up to 1.5 eV too narrow.", "r²SCAN+U+rVV10 can choose the wrong magnetic order, or give one to a crystal that really has none.", "With a U, an order of the d orbitals can distort a crystal far more than it really does."], "structure": {"cell": {"a": 6.045, "b": 6.046, "c": 6.729, "alpha": 64.07, "beta": 63.37, "gamma": 61.17}, "sites": [["V", "2i", 0.1708, 0.171, 0.0005], ["Cl", "2i", 0.0661, 0.4189, 0.2364], ["Cl", "2i", 0.2229, 0.9326, 0.7671], ["Cl", "2i", 0.4251, 0.7763, 0.2366]], "relaxed_in": "r²SCAN+U+rVV10 (U = 1 eV on V)", "starting_structure": "a measured one from the Crystallography Open Database"}, "values": {"infrared_active_lines": 9, "strongest_line_cm-1": 277, "its_intensity_km_per_mol": 296, "total_intensity_km_per_mol": 893, "highest_polar_longitudinal_frequency_cm-1": 403, "lines": [{"frequency_cm-1": 98, "symmetry": "Ag", "relative_intensity": null, "raman_active": true, "kinetic_energy": "Cl 99%"}, {"frequency_cm-1": 103, "symmetry": "Ag", "relative_intensity": null, "raman_active": true, "kinetic_energy": "Cl 99%"}, {"frequency_cm-1": 118, "symmetry": "Au", "relative_intensity": 0, "raman_active": false, "kinetic_energy": "Cl 96%"}, {"frequency_cm-1": 140, "symmetry": "Ag", "relative_intensity": null, "raman_active": true, "kinetic_energy": "Cl 97%"}, {"frequency_cm-1": 148, "symmetry": "Ag", "relative_intensity": null, "raman_active": true, "kinetic_energy": "V 59%, Cl 41%"}, {"frequency_cm-1": 159, "symmetry": "Au", "relative_intensity": 3, "raman_active": false, "kinetic_energy": "Cl 89%"}, {"frequency_cm-1": 165, "symmetry": "Au", "relative_intensity": 8, "raman_active": false, "kinetic_energy": "Cl 85%, V 15%"}, {"frequency_cm-1": 193, "symmetry": "Ag", "relative_intensity": null, "raman_active": true, "kinetic_energy": "Cl 54%, V 46%"}, {"frequency_cm-1": 206, "symmetry": "Ag", "relative_intensity": null, "raman_active": true, "kinetic_energy": "Cl 63%, V 37%"}, {"frequency_cm-1": 224, "symmetry": "Ag", "relative_intensity": null, "raman_active": true, "kinetic_energy": "Cl 99%"}, {"frequency_cm-1": 233, "symmetry": "Au", "relative_intensity": 7, "raman_active": false, "kinetic_energy": "Cl 100%"}, {"frequency_cm-1": 236, "symmetry": "Ag", "relative_intensity": null, "raman_active": true, "kinetic_energy": "Cl 98%"}, {"frequency_cm-1": 246, "symmetry": "Au", "relative_intensity": 1, "raman_active": false, "kinetic_energy": "Cl 99%"}, {"frequency_cm-1": 277, "symmetry": "Au", "relative_intensity": 100, "raman_active": false, "kinetic_energy": "V 56%, Cl 44%", "motion": "stretches V–Cl"}, {"frequency_cm-1": 280, "symmetry": "Ag", "relative_intensity": null, "raman_active": true, "kinetic_energy": "Cl 56%, V 44%", "motion": "stretches V–Cl"}, {"frequency_cm-1": 286, "symmetry": "Au", "relative_intensity": 73, "raman_active": false, "kinetic_energy": "Cl 75%, V 25%", "motion": "stretches V–Cl"}, {"frequency_cm-1": 293, "symmetry": "Ag", "relative_intensity": null, "raman_active": true, "kinetic_energy": "Cl 99%"}, {"frequency_cm-1": 314, "symmetry": "Au", "relative_intensity": 61, "raman_active": false, "kinetic_energy": "Cl 73%, V 27%", "motion": "stretches V–Cl"}, {"frequency_cm-1": 330, "symmetry": "Ag", "relative_intensity": null, "raman_active": true, "kinetic_energy": "V 54%, Cl 46%", "motion": "stretches V–Cl"}, {"frequency_cm-1": 342, "symmetry": "Ag", "relative_intensity": null, "raman_active": true, "kinetic_energy": "V 50%, Cl 50%", "motion": "stretches V–Cl"}, {"frequency_cm-1": 366, "symmetry": "Au", "relative_intensity": 49, "raman_active": false, "kinetic_energy": "V 62%, Cl 38%", "motion": "stretches V–Cl"}]}, "ground_state": {"method": "r²SCAN+U+rVV10", "program": "dft", "energy_above_hull_meV_per_atom": 0, "magnetic_order": "antiferromagnetic"}, "notes_on_the_results": {"notes": ["The Born charges, as means over directions and each element's atoms, are 2.97 for V and −0.99 for Cl. A line's dipole needn't follow from the mean Born charges, since their principal values run from 1.76 to 3.76 for V and from −1.94 to −0.25 for Cl.", "The remaining notes are on the crystal's structure and ground state.", "The crystal's relaxation began in space group R-3 with 8 atoms in the primitive cell, and didn't keep that symmetry."]}, "run_times": {"this_property": ["r²SCAN+U+rVV10 finite-difference Γ-point phonons with their ground state (16 atoms, 75 k-points, spin-polarised): 13 min on 16 vCPUs (AMD EPYC).", "r²SCAN+U+rVV10 single point with Berry-phase polarisation, 25 runs (16 atoms, 144 k-points, spin-polarised): 23 to 88 s each on 16 vCPUs, summing to 28 min.", "HSE06 single point (16 atoms, 24 k-points, spin-polarised): 18 min on 16 vCPUs (AMD EPYC).", "HSE06 DFPT permittivity and Born charges with their ground state (16 atoms, 24 k-points, spin-polarised): 95 min on 32 vCPUs (AMD EPYC).", "Together these used 67 vCPU-hours."]}}